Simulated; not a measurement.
{"formula": "ZrVP", "space_group": "Pnma", "property": "plasma frequency and Fermi velocity", "method": {"name": "r²SCAN", "program": "The DFT code and BoltzTraP2 26.3.1", "known_error": "In our tests on 28 metals, its plasma frequencies missed the measured ones by 13% in the median and were mostly too high, most of all in the magnets Fe and FeSn, at 1.7 and 2.6 times the measured."}, "notes": ["BoltzTraP2 interpolated the bands from 1330 irreducible k-points. The sums over the Fermi surface are at 300 K, without spin–orbit coupling. The plasma frequency is Drude's, unscreened. All electrons are taken to have one mean free path λ, which isn't calculated. Correlations that make electrons heavier are left out."], "structure": {"cell": {"a": 6.611, "b": 3.51, "c": 7.901}, "sites": [["Zr", "4c", 0.0407, 0.25, 0.1691], ["V", "4c", 0.1282, 0.25, 0.557], ["P", "4c", 0.2612, 0.25, 0.8633]], "relaxed_in": "r²SCAN", "starting_structure": "a calculated one from the Materials Project"}, "values": {"plasma_frequency_eV": 2.71, "rms_fermi_velocity_1e5_m_per_s": 3.14, "resistivity_times_mean_free_path_1e-16_ohm_m2": 22.5, "lowest_plasma_frequency_eV": 2.5, "highest_plasma_frequency_eV": 2.84, "resistivity_times_mean_free_path_along_best_axis_1e-16_ohm_m2": 20.0, "resistivity_times_mean_free_path_along_worst_axis_1e-16_ohm_m2": 26.4}, "ground_state": {"method": "r²SCAN", "program": "dft", "energy_above_hull_meV_per_atom": 0, "magnetic_order": "none"}, "notes_on_the_results": {"notes": ["The plasma frequency is 2.84 eV along a, 2.79 along c and 2.50 along b, with a root mean square of 2.71.", "The resistivity times λ is 20.0 × 10⁻¹⁶ Ω m² along a, 21.9 along c and 26.4 along b, with a harmonic mean of 22.5."]}, "run_times": {"this_property": ["r²SCAN single point with band energies, 7 runs (12 atoms, 270 k-points): from 12 s (bands at 196 k-points) to 50 s (bands at 1,330 k-points) on 16 vCPUs, summing to 2.6 min.", "BoltzTraP2, band interpolation and Boltzmann transport, 4 runs (12 atoms, 8 bands): from 2 s (84 irreducible k-points) to 10 s (1,330 irreducible k-points) on 4 vCPUs (Intel Xeon), summing to 19 s.", "Together these used 42 vCPU-minutes."]}}